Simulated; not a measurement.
{"formula": "WOF4", "space_group": "I4", "property": "point defect", "of": {"defect": "Ta on W's site"}, "method": {"name": "r²SCAN+rVV10 supercell at one k-point, searched from several starting structures in PBEsol, relaxed in VASP, given its energies by single points in our DFT code, corrected for its size, and set against HSE06's band edges", "program": "VASP 6.6.1 for the supercells' structures, with our DFT code for their energies, our DFT code for the band edges and the permittivity, and pydefect 0.10.1 for the correction", "known_error": "Twenty-four acceptors' levels were 0.26 eV from measured ones on average, and mostly too deep; formation energies were 0.5 eV off for Schottky and Frenkel pairs, nearly all in halides, and a like calculation of neutral oxygen vacancies was 0.8 eV off. All those tests but the oxygen vacancies' had VASP's energies for the supercells, and not our DFT code's. The cells weren't relaxed again in our DFT code, which would usually change the energies only slightly. A capture's relaxation and emission peak are more sensitive to that."}, "notes": ["Charges from +1 to −1 were calculated, in a supercell of 60 atoms whose images lie 9.8 Å apart. There, at one mean-value k-point, away from Γ, VASP relaxed ten defect structures with PBEsol, and then, with r²SCAN+rVV10, the best at each charge that the defect held. A relaxation stops, often at its first step in the second functional, once it is predicted to gain under 4 meV more in the first or 8 meV in the second, and that gain is counted. One that runs out of steps may have up to 50 meV left. The size correction (after Kumagai and Oba) uses a static permittivity of 4.0 to 5.6 by axis.", "Each charge's spin was chosen at a k-point that splits degenerate levels, and in PBEsol unless another came close there, so a higher one may be the true one. Only the nearest neighbours are listed, so longer bonds may be left out. In such a compound of W, HSE06's gap may be too wide as well as too narrow, and the levels' depths err with it. The edges' error also passes into the formation energies of charged states, and of those with a shallow or localised carrier.", "Spin–orbit coupling is left out, though it is strong in the 5d shell of Ta, so any level or spin that involves that shell is less sure.", "The remaining notes are on the crystal's structure and ground state.", "In a wide-gap oxide of Ti, V, Nb, Ta, Mo or W, the gap in r²SCAN+rVV10 is typically 0 to 15% below the measured edge of absorption, by our tests.", "With spin–orbit coupling a gap in r²SCAN+rVV10 is usually too narrow, so it needn't be nearer the real one than the gap without."], "caution": "Some of these results are doubtful; see the notes after them.", "values": {"host_band_gap_eV": 6.28, "stable_charges": [0, -1], "further_charges_may_be_stable": true, "transition_levels": [{"charges": "0/-1", "above_valence_band_eV": 2.61, "below_conduction_band_eV": 3.67}], "formation_energy_with_fermi_level_at_valence_band_top_eV": {"0": 2.52, "-1": 5.12}, "formation_energy_with_fermi_level_in_mid_gap_eV": 1.98, "growth_for_these_energies": {"favours_the_defect": "most", "chemical_potentials_from_elements_at_0_K_eV": {"Ta": -8.97, "W": -6.22}, "in_equilibrium_with": ["O₂ gas at 1000 K and 1 bar", "solid WO₂F₂ from the Materials Project", "solid TaF₅ from the Materials Project"]}, "unpaired_electrons": {"0": 1, "-1": 0}, "capture_of_a_carrier": {"charge_before": 0, "captures": "electron", "zero_phonon_line_eV": 3.67, "relaxation_energy_eV": 1.99, "mean_phonon_energy_meV": 41, "huang_rhys_factor": 48.3, "classical_barrier_to_nonradiative_capture_eV": 0.35, "emission_peak_if_radiative_eV": 1.68, "emission_width_at_300_K_eV": 0.83}}, "structure": {"cell": {"a": 6.317, "c": 3.955}, "sites": [["W", "2a", 0, 0, 0], ["O", "2a", 0, 0, 0.4346], ["F", "8c", 0.0857, 0.2746, 0.9186]], "relaxed_in": "r²SCAN+rVV10", "starting_structure": "a calculated one from the Materials Project"}, "ground_state": {"method": "r²SCAN+rVV10", "program": "our DFT code", "energy_above_hull_meV_per_atom": 0, "magnetic_order": "none"}, "notes_on_the_results": {"notes": ["Aligned by the mean electrostatic potential, HSE06's valence-band top lies 0.89 eV below r²SCAN+rVV10's, and its conduction-band bottom 0.50 eV above r²SCAN+rVV10's, whose gap is 4.89 eV with the supercell's settings. These values leave out spin–orbit coupling, which narrows the ground state's gap by 0.13 eV. Unless it is said below, a deep level stays put while those edges move, so its depth changes by that edge's shift.", "The formation energies and levels are from single points in our DFT code with r²SCAN+rVV10, at the same k-point, on the structures that VASP relaxed: the perfect cell's and the defect's at charges of +1, 0 and −1. The elements' energies are our DFT code's too, as the chemical potentials are. The structures, the spins, the orbitals that decide which states count and the relaxation that follows a capture are VASP's. So are r²SCAN's own gap and band edges above, and the energy by which the perfect crystal traps a carrier, which therefore compares only roughly with the energies here.", "At a charge of −1, it has 1 O at 1.83 Å and 4 F at 1.90 Å, where W had 1 O at 1.72 Å and 4 F at 1.85 Å. At a charge of 0, with one unpaired electron and 77% of the atoms' spin on one O, it has 4 F at 1.88 Å and 2 O at 1.99 to 2.10 Å, where W had 2 O at 1.72 to 2.24 Å and 4 F at 1.85 Å. At a charge of +1, with two unpaired electrons and 82% of the atoms' spin on one O, it has 4 F at 1.88 Å and 2 O at 1.90 to 2.24 Å, where W had 1 O at 1.72 Å and 4 F at 1.85 Å, and lies 0.6 Å off the site.", "At a charge of 0 the defect can capture an electron from the conduction-band bottom, which frees 3.67 eV. The atoms then move, by 5.2 amu^½ Å in mass-weighted distance, and give 1.99 eV to phonons, so the emission peaks at 1.68 eV. Of that relaxation, 0.35 eV is the correction for the cell's size, mostly for the ions' polarisation beyond it. The motion and its forces are only those within the cell. By the forces that set off that motion, the phonons' mean energy is 41 meV, and so the Huang–Rhys factor is 48. That makes the band 0.67 eV wide at half its height in the cold, and 0.83 eV at 300 K. The two states' parabolas cross 0.35 eV up, which is the classical barrier to capture without light. Any error in HSE06's gap passes into these energies. Stiff modes rule the phonons' mean energy, so the Huang–Rhys factor is a lower bound. This isn't the light of a transition within Ta's own d or f shells, which wasn't calculated. The electron is taken from its band's edge, though by this method it first traps itself in this crystal, by 0.72 eV, which would lower the zero-phonon line by as much. In our tests in GaN, this method's emission peaks were 0.15 to 0.9 eV too low.", "At a charge of −1 at least one starting structure didn't settle, or rearranged the whole cell, and is left out. Where Ta has a partly filled d or f shell, its levels are less sure, since r²SCAN misplaces such a shell.", "At a charge of +1, but for the move of the valence-band top to HSE06's, holes are bound hardly more deeply than in the perfect crystal, if at all, and may lie on the host. So that charge isn't counted. Whether a charge more positive than 0 is stable isn't known, since that turns on an energy that this method can't give.", "These numbers aren't settled, and are only for information. With the Fermi level at the valence-band top, the formation energy came out at 1.19 eV at a charge of +1. Counted from the valence-band top, the runs put the level (+1/0) at 1.33 eV.", "F₂ and O₂ are taken as no richer than at 1000 K and 1 bar, and all else is at 0 K. With the Fermi level less than 1.16 eV below the conduction-band bottom its energy is below zero, so it would form until it had pushed the Fermi level back."]}, "run_times": {"this_property": ["Our DFT code, r²SCAN single point, 2 runs (6 atoms): 5 s (108 k-points) and 9 s (500 k-points) on 4 vCPUs (AMD EPYC).", "Our DFT code, r²SCAN single point with band energies, 3 runs (6 atoms, 108 k-points): from 6 s (bands at 59 k-points) to 10 s (bands at 113 k-points) on 4 vCPUs (AMD EPYC), summing to 22 s.", "Our DFT code, HSE06 single point with band energies (6 atoms, 81 k-points, bands at 5 k-points): 18 s on 16 vCPUs (AMD EPYC).", "Our DFT code, r²SCAN single point with band energies (6 atoms, 360 k-points, bands at 4 k-points): 7 s on 4 vCPUs (AMD EPYC).", "Our DFT code, r²SCAN DFPT Γ-point phonons, permittivity and Born charges with their ground state (6 atoms, 108 k-points, further k-points of its own for the field's response): 46 s on 4 vCPUs (Intel Xeon Platinum 8223CL).", "pydefect, finite-size charge corrections, 10 runs: 2 to 4 s each on 4 vCPUs (Intel Xeon), summing to 22 s.", "Our DFT code, r²SCAN+rVV10 single point, 4 runs (60 atoms, 1 k-point): from 29 s (charged cell) to 39 s (spin-polarised) on 4 vCPUs (Intel Xeon), summing to 2.1 min.", "Our DFT code, r²SCAN+rVV10 single point with band energies (6 atoms, 360 k-points, bands at 4 k-points): 12 s on 4 vCPUs (Intel Xeon).", "Its runs, timed or not, include those on the perfect crystal, and any on an element, but not those behind its hull of competing phases."]}}